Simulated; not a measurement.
{"formula": "CsTl2MoBr6", "space_group": "P2_1/c", "property": "Bader charges", "method": {"name": "r²SCAN+U+rVV10 (U = 2.7 eV on Mo), with Bader's analysis of the density", "program": "our DFT code", "known_error": "In our tests on over 100 crystals, our DFT code's and VASP's mean charges of an element differed by 0.01 e in the median, and by about 0.3 e at most, in perchlorates, where our DFT code's match a calculation with all the electrons."}, "notes": ["A Bader charge is not an oxidation state: in a salt it's usually smaller, and in an alloy it also counts how the atoms share the space.", "Our own script averages the atoms' charges, and gives any maximum of the density on a bond between two like atoms of a non-metal or metalloid to those atoms.", "The values leave out spin–orbit coupling.", "The remaining notes are on the crystal's structure and ground state.", "r²SCAN+U+rVV10 can choose the wrong magnetic order, or give one to a crystal that really has none."], "caution": "The crystal's structure or ground state is in some doubt; see the notes after the results.", "values": {"mean_charges_e": {"Cs": 0.85, "Tl": 0.68, "Mo": 1.56, "Br": -0.63}, "mean_basin_volumes_Å3": {"Cs": 39.4, "Tl": 32.8, "Mo": 15.4, "Br": 37.1}}, "structure": {"cell": {"a": 7.359, "b": 8.931, "c": 12.223, "beta": 120.07}, "sites": [["Cs", "2a", 0, 0, 0], ["Tl", "4e", 0.2028, 0.0732, 0.7416], ["Mo", "2d", 0.5, 0, 0.5], ["Br", "4e", 0.1678, 0.1467, 0.4682], ["Br", "4e", 0.2615, 0.7348, 0.8865], ["Br", "4e", 0.4463, 0.1075, 0.2861]], "relaxed_in": "r²SCAN+U+rVV10 (U = 2.7 eV on Mo)", "starting_structure": "a calculated one from the Alexandria database"}, "ground_state": {"method": "r²SCAN+U+rVV10", "program": "our DFT code", "energy_above_hull_meV_per_atom": 41, "magnetic_order": "ferromagnetic", "kind_of_order_is_decided_in_this_method": false}, "notes_on_the_results": {"notes": ["The remaining notes are on the crystal's structure and ground state.", "The magnetic order is undecided, since the lowest states are too close to rank with confidence. The spins lie 7.4 Å or more apart and hardly couple, so they would be paramagnetic at all but the lowest temperatures.", "The gap depends on the order: in r²SCAN+U+rVV10 and on the same k-points, another state, with opposed spins and no net moment, has a gap that is 0.26 eV wider.", "The gap in r²SCAN+U+rVV10 may be too narrow, but a U on Mo or W can also open a gap in a crystal that is really a metal."]}, "run_times": {"this_property": ["Our DFT code, r²SCAN+U+rVV10 single point with Bader charges (20 atoms, 128 k-points, spin-polarised): 6.1 min on 16 vCPUs (Intel Xeon)."]}}